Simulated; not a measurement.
{"formula": "Sc6RuGa5", "space_group": "Cmmm", "property": "plasma frequency and Fermi velocity", "method": {"name": "r²SCAN", "program": "The DFT code and BoltzTraP2 26.3.1", "known_error": "In our tests on 28 metals, its plasma frequencies missed the measured ones by 13% in the median and were mostly too high, most of all in the magnets Fe and FeSn, at 1.7 and 2.6 times the measured."}, "notes": ["BoltzTraP2 interpolated the bands from 430 irreducible k-points. The sums over the Fermi surface are at 300 K, without spin–orbit coupling. The plasma frequency is Drude's, unscreened. All electrons are taken to have one mean free path λ, which isn't calculated. Correlations that make electrons heavier are left out."], "structure": {"cell": {"a": 4.668, "b": 14.009, "c": 6.65}, "sites": [["Sc", "4k", 0, 0, 0.2511], ["Sc", "8n", 0, 0.3354, 0.2445], ["Ru", "2b", 0.5, 0, 0], ["Ga", "2c", 0.5, 0, 0.5], ["Ga", "4i", 0, 0.1605, 0], ["Ga", "4j", 0, 0.1701, 0.5]], "relaxed_in": "r²SCAN", "starting_structure": "a calculated one from the Alexandria database"}, "values": {"plasma_frequency_eV": 2.23, "rms_fermi_velocity_1e5_m_per_s": 3.15, "resistivity_times_mean_free_path_1e-16_ohm_m2": 33.8, "lowest_plasma_frequency_eV": 2.0, "highest_plasma_frequency_eV": 2.41, "resistivity_times_mean_free_path_along_best_axis_1e-16_ohm_m2": 29.5, "resistivity_times_mean_free_path_along_worst_axis_1e-16_ohm_m2": 42.1}, "ground_state": {"method": "r²SCAN", "program": "dft", "energy_above_hull_meV_per_atom": 14, "magnetic_order": "none"}, "notes_on_the_results": {"notes": ["The plasma frequency is 2.41 eV along c, 2.24 along a and 2.00 along b, with a root mean square of 2.23. On their own k-mesh, these sums have 0.35 states per eV and atom at the Fermi level.", "The resistivity times λ is 29.5 × 10⁻¹⁶ Ω m² along c, 32.1 along a and 42.1 along b, with a harmonic mean of 33.8."]}, "run_times": {"this_property": ["r²SCAN single point with band energies, 5 runs (12 atoms, 192 k-points): from 9 s (bands at 70 k-points) to 23 s (bands at 320 k-points) on 16 vCPUs (AMD EPYC), summing to 77 s.", "BoltzTraP2, band interpolation and Boltzmann transport, 3 runs (12 atoms, 5 bands): from 3 s (70 irreducible k-points) to 5 s (430 irreducible k-points) on 4 vCPUs (AMD EPYC), summing to 12 s.", "Together these used 21 vCPU-minutes."]}}